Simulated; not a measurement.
{"formula": "V2FeNi9", "space_group": "P4/mmm", "property": "orbital make-up of the electronic states", "method": {"name": "r²SCAN, with Löwdin's projections of the states", "program": "our DFT code", "known_error": "In our tests on 61 crystals, our DFT code and VASP agreed within 0.05 eV on a centre and 1 point on a share nine times in ten, but another choice of orbitals often changes a share by 10 to 60% of itself, and typically moves a centre by 0.1 eV, or by 0.3 for an early metal's d and 0.7 for a metal's p."}, "notes": ["Our DFT code projects the states on free atoms' orbitals, made orthogonal by Löwdin's method, and our own script averages over energy, so counts and shares are approximate.", "A shell's centre is the mean energy of the middle 80% of its filled states, over all its element's atoms, and its marks are the means around their 10% and 90% points. Its count includes its share of the bonds, so a formally empty shell has one too.", "Energies are from the Fermi level, and states are counted down to −12 eV, or −17 for V 3d. A shell may have gaps between its marks, so its centre is a mean and needn't be a level. Weight in a distant band can pull a mark far out, and the centre too.", "Densities of states are of both spins, and are converged to about 5%, except beside narrow peaks and in dips. Those at the Fermi level are averaged over about 0.1 eV, so beside a steep edge they take in its tail.", "The rest of the states lies in shells that aren't named, such as most elements' outer s, or in no orbital, as between the atoms. Most metals' empty p shells aren't projected on, so their neighbours' counts and shares take in part of that weight.", "The remaining notes are on the crystal's structure and ground state.", "r²SCAN puts the magnetic metals Cr, Fe and Co too low in energy beside many of their compounds, so one that has been made can seem unstable, most of all where that element is among its competing phases.", "r²SCAN can give a metal moments that are too large, or that the real one lacks, and can choose the wrong order."], "caution": "The crystal's structure or ground state is in some doubt; see the notes after the results.", "values": {"filled_shells": {"V 3d": {"electrons_per_atom": 3.9, "centre_eV": -2.9, "lower_mark_eV": -5.0, "upper_mark_eV": -0.6}, "Fe 3d": {"electrons_per_atom": 6.5, "centre_eV": -4.04, "lower_mark_eV": -5.7, "upper_mark_eV": -1.6}, "Ni 3d": {"electrons_per_atom": 8.8, "centre_eV": -2.51, "lower_mark_eV": -4.3, "upper_mark_eV": -1.0}}, "states_at_the_fermi_level_per_eV_per_atom": 0.69, "mean_states_per_eV_per_atom_in_ranges_from_the_fermi_level": {"−1.5 to 0 eV": 1.14, "−0.3 to 0 eV": 0.55, "0 to 0.3 eV": 1.05, "0 to 1.5 eV": 1.18}, "shares_at_the_fermi_level_percent": {"Ni 3d": 44, "V 3d": 41, "Fe 3d": 5, "the rest": 10}, "states_at_the_fermi_level_per_eV_per_atom_of_its_element": {"V 3d": 1.7, "Fe 3d": 0.4, "Ni 3d": 0.41}}, "structure": {"cell": {"a": 3.511, "c": 10.605}, "sites": [["V", "2g", 0, 0, 0.3296], ["Fe", "1a", 0, 0, 0], ["Ni", "1c", 0.5, 0.5, 0], ["Ni", "2e", 0, 0.5, 0.5], ["Ni", "2h", 0.5, 0.5, 0.3349], ["Ni", "4i", 0, 0.5, 0.1678]], "relaxed_in": "r²SCAN", "starting_structure": "a calculated one from the Alexandria database"}, "ground_state": {"method": "r²SCAN", "program": "our DFT code", "energy_above_hull_meV_per_atom": 44, "magnetic_order": "ferromagnetic", "kind_of_order_is_decided_in_this_method": false}, "notes_on_the_results": {"notes": ["Within 1.5 eV of the Fermi level the density of states, per eV and atom and averaged over about 0.1 eV, is highest (2.36) at the lower end of that range. Within 1.5 eV of the Fermi level it is lowest (0.47) at −0.30 eV.", "The remaining notes are on the crystal's structure and ground state.", "The magnetic order is undecided, since the lowest states are too close to rank with confidence."]}, "run_times": {"this_property": ["Our DFT code, r²SCAN single point with density of states (12 atoms, 400 k-points, 2,527-point k-mesh for the density of states, spin-polarised): 58 s on 16 vCPUs (AMD EPYC)."]}}